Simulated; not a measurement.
{"formula": "Y4N2Te2S", "space_group": "C2/m", "property": "electronic permittivity and Born charges", "method": {"name": "HSE06 perturbation theory, with the ions held, on the structure from r²SCAN", "program": "dft", "known_error": "In our tests of HSE06 on 19 crystals without moments, the electronic permittivity was typically 2% from the measured one, and at worst 35% too low."}, "notes": ["The indices and the reflectance, at normal incidence, hold well below the gap and above the vibrations, and the polarisability is by Clausius and Mossotti's relation. A single permittivity is a mean over directions, and the single index and the reflectance follow from the mean electronic permittivity. The principal indices are listed lowest first, and the birefringence is their spread.", "Tensors have x along a and y in the plane of a and b, and a Born tensor is that of the atom at its site's listed position, with a row for each direction of the field. An element's sites are numbered in the structure's order.", "The structure's stability wasn't tested in HSE06.", "The values leave out spin–orbit coupling."], "caution": "Some of these results are doubtful; see the notes after them.", "values": {"electronic_permittivity": 6.65, "refractive_index": 2.58, "principal_refractive_indices": [2.49, 2.594, 2.651], "birefringence": 0.161, "reflectance_below_the_gap": 0.195, "electronic_polarisability_Å3_per_formula_unit": 34.1, "electronic_permittivity_tensor": [[6.7, 0, -0.11], [0, 7.03, 0], [-0.11, 0, 6.23]], "born_charges_e": [{"site": "Y1", "mean": 3.81, "tensor": [[3.06, 0, -0.45], [0, 4.19, 0], [-0.51, 0, 4.19]]}, {"site": "Y2", "mean": 3.63, "tensor": [[4.3, 0, 0.5], [0, 3.51, 0], [0.56, 0, 3.07]]}, {"site": "N", "mean": -3.8, "tensor": [[-3.37, 0, -0.78], [0, -3.59, 0], [-0.6, 0, -4.45]]}, {"site": "Te", "mean": -2.28, "tensor": [[-2.6, 0, 0.36], [0, -2.69, 0], [0.34, 0, -1.56]]}, {"site": "S", "mean": -2.7, "tensor": [[-2.77, 0, 0.73], [0, -2.83, 0], [0.43, 0, -2.49]]}]}, "structure": {"cell": {"a": 13.88, "b": 4.023, "c": 10.491, "beta": 131.75}, "sites": [["Y", "4i", 0.2406, 0, 0.3623], ["Y", "4i", 0.4493, 0, 0.1405], ["N", "4i", 0.3482, 0, 0.6412], ["Te", "4i", 0.1548, 0, 0.7596], ["S", "2a", 0, 0, 0]], "relaxed_in": "r²SCAN", "starting_structure": "a calculated one, made by putting other elements into a structure from the Materials Project or the Crystallography Open Database and relaxing it with the learned potential PET-OMat"}, "ground_state": {"method": "r²SCAN", "program": "dft", "energy_above_hull_meV_per_atom": 2, "magnetic_order": "none"}, "notes_on_the_results": {"notes": ["The DFT code puts the error of ε∞ from its k-points at 0.11, or 1.7% of its mean, which is within the 5% that we allow.", "Where the gap without exact exchange is narrow or closed, as it is here, HSE06's electronic permittivity can be far off.", "The remaining notes are on the crystal's structure and ground state.", "Without spin–orbit coupling, a narrow gap in r²SCAN of a compound of Sb, Te, Hg or Tl can be too wide as well as too narrow."]}, "run_times": {"this_property": ["HSE06 single point (9 atoms, 48 k-points): 14 s on 16 vCPUs (AMD EPYC).", "HSE06 DFPT permittivity and Born charges with their ground state (9 atoms, 48 k-points, 336-point k-mesh for the field's response in a reduced basis, 12-point k-mesh for the exact exchange in that response): 41 min on 32 vCPUs (Intel Xeon).", "Together these used 22 vCPU-hours."]}}